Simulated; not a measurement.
{"formula": "Zn2GeO4", "space_group": "R-3", "property": "an insulator's quasiparticle gap, as photoemission measures it", "method": {"name": "G₀W₀, starting from the crystal as relaxed in r²SCAN", "program": "dft", "settings": {"start": "r²SCAN"}, "as_run": ["G₀W₀ from r²SCAN, by the DFT code, on the structure that r²SCAN relaxed in the DFT code, with the screening's full dependence on frequency and without spin–orbit coupling or phonons. G₀W₀'s gap includes the effect of the self-energy's off-diagonal terms."], "by_quantity": ["band gap, least direct gap: G₀W₀ from r²SCAN"], "in_general": "One step of many-body perturbation theory corrects a starting functional's band edges for screened exchange and correlation. Excitons, phonons and spin–orbit coupling, which usually lower absorption edges, are left out. Started from r²SCAN it averaged 0.1 eV above 24 simple solids' measured gaps, and started from HSE06 0.3, scattering by 0.2. Those tests extrapolated the basis, where this calculation takes the DFT code's correction for it, and their errors needn't hold where compact d or f levels form a band edge. None of these tests had the self-energy's off-diagonal terms. The DFT code calculates the quasiparticle levels. Our own scripts extrapolate them in k-points, apply the DFT code's correction for the incomplete basis and the effect of its off-diagonal terms, interpolate the corrections onto the crystal's denser bands, and for heavy atoms may estimate spin–orbit coupling from its effect in r²SCAN."}, "caution": "Some of these results are doubtful; see the notes after them.", "structure": {"cell": {"a": 14.249, "c": 9.516}, "sites": [["Zn", "18f", 0.0215, 0.2117, 0.0843], ["Zn", "18f", 0.0243, 0.2152, 0.4172], ["Ge", "18f", 0.0196, 0.2143, 0.7498], ["O", "18f", 0.0027, 0.3279, 0.7485], ["O", "18f", 0.0842, 0.2088, 0.9037], ["O", "18f", 0.0877, 0.2106, 0.5976], ["O", "18f", 0.1015, 0.2142, 0.2501]], "relaxed_in": "r²SCAN", "starting_structure": "a measured one from the Crystallography Open Database"}, "values": {"band_gap_by_G₀W₀_from_r²SCAN_in_eV": 5.01, "least_direct_gap_by_G₀W₀_from_r²SCAN_in_eV": 5.01, "excess_of_the_least_direct_gap_over_the_band_gap_by_G₀W₀_from_r²SCAN_in_eV": 0}, "notes_on_the_results": {"notes": ["G₀W₀ from r²SCAN, by the DFT code, on the structure that r²SCAN relaxed in the DFT code, with the screening's full dependence on frequency and without spin–orbit coupling or phonons. G₀W₀'s gap includes the effect of the self-energy's off-diagonal terms.", "Band gap by G₀W₀: 5.01 eV, direct, at Γ. Other k-points, in another valley or along a flat band, lie so near an edge in energy that whether the gap is direct is too close to tell. Taken at face value, the valence band is 0.04 eV lower at the zone-boundary point k = (0.5, 0.5, 0) than at Γ. Here k is in the reciprocal axes of the conventional cell.", "In r²SCAN, G₀W₀'s two edge states lie 2.73 eV apart. With bare exact exchange in place of r²SCAN's exchange and correlation they would lie 13.1 eV apart, so screening and the bands' mixing together take back 8.0 eV. The quasiparticles' weights Z are 0.77 at the top and 0.84 at the bottom.", "Convergence: 8 k-points, with the screening and the empty bands cut off at 100 eV, give an unconverged 4.50 eV between the two states that form the edges once the basis is corrected, but before the bands mix. Extrapolating the mesh, from 4 and 8 points, changes that by +0.03 eV. The DFT code's own correction for the incomplete basis, taken from two further runs on that finer mesh, one without it and one with it and with the program's own choice of bands and screening cutoff, changes it by +0.57 eV. The self-energy's off-diagonal terms, which let the bands mix, are from one more run on that mesh, and change the gap by −0.09 eV. The numerical error is about ±0.25 eV, mostly from the basis. That error's share from the basis isn't measured for this crystal, but is taken as 40% of the correction, and at least 0.25 eV. That of the mixing isn't estimated, and is left out.", "Where r²SCAN mixes Zn's filled 3d levels into the valence top, the off-diagonal terms can undo part of that and raise the top, though no second code has checked by how much. The weights Z, the gaps between the same states and any remark on the bands' order are for the states before they mix. The compact d levels of Zn converge very slowly with the basis in GW, so where they form a band edge, the gap rests on the DFT code's correction for that basis, and may be off by a few tenths of an eV. But its accuracy isn't established for Zn, where the error may be larger. Spin–orbit coupling changes r²SCAN's gap by under 0.02 eV.", "The self-energy's off-diagonal terms, which G₀W₀ usually leaves out, are included here. They change its band gap by −0.09 eV, and that figure may be off by an amount that isn't measured for this crystal."], "on_the_method": {"caveats": ["Where r²SCAN mixes Zn's filled 3d levels into the valence top, the off-diagonal terms can undo part of that and raise the top, though no second code has checked by how much. The weights Z, the gaps between the same states and any remark on the bands' order are for the states before they mix. The compact d levels of Zn converge very slowly with the basis in GW, so where they form a band edge, the gap rests on the DFT code's correction for that basis, and may be off by a few tenths of an eV. But its accuracy isn't established for Zn, where the error may be larger.", "The self-energy's off-diagonal terms, which G₀W₀ usually leaves out, are included here. They change its band gap by −0.09 eV, and that figure may be off by an amount that isn't measured for this crystal.", "The numerical error is about ±0.25 eV, mostly from the basis. That error's share from the basis isn't measured for this crystal, but is taken as 40% of the correction, and at least 0.25 eV. That of the mixing isn't estimated, and is left out."], "uncertainty_of_the_calculation": {"band gap": "0.25 eV"}}}, "run_times": {"this_calculation": ["G₀W₀@r²SCAN quasiparticle energies with their ground state, 2 runs (42 atoms, 1,452 bands, 100 eV screening cutoff): 29 s (4 k-points) and 29 s (2×2×2 k-mesh) on 16 vCPUs (AMD EPYC).", "G₀W₀@r²SCAN quasiparticle energies without the basis correction, with their ground state (42 atoms, 2×2×2 k-mesh, 1,452 bands, 100 eV screening cutoff): 88 s on 16 vCPUs (Intel Xeon).", "G₀W₀@r²SCAN quasiparticle energies with the basis correction, with their ground state (42 atoms, 2×2×2 k-mesh, 917 bands, 101 eV screening cutoff): 83 s on 16 vCPUs (Intel Xeon).", "G₀W₀@r²SCAN quasiparticle energies with the basis correction and off-diagonal terms, with their ground state (42 atoms, 2×2×2 k-mesh, 917 bands, 101 eV screening cutoff): 68 s on 16 vCPUs (Intel Xeon).", "r²SCAN single point with band energies (42 atoms, 3×3×3 k-mesh, bands at 1 k-point): 9 s on 16 vCPUs (Intel Xeon).", "r²SCAN+SOC single point with band energies (42 atoms, 3×3×3 k-mesh, with a search for the band edges over many further k-points): 27 s on 16 vCPUs (AMD EPYC).", "Together these used 89 vCPU-minutes."]}}